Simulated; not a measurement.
{"material": "amorphous SiO₂/largely crystalline HfO₂ with an oxide layer of 75% B and 25% Li", "family": "dipole layers between amorphous silica and largely crystalline hafnia", "design": {"dopant": "Li", "codopant": "B", "share": 75}, "added_cations_1e14_per_cm2": {"B": 5.44, "Li": 1.81}, "method": "Learned potentials made this structure. NEP89 quenched the two films, and PET-MAD relaxed them, and then, with every mass set to 25 u, melted the middle of the stack at 5000 K, held it at 3200 K for 4.5 ps, cooled it to 1400 K in 9 ps and then to 100 K, and relaxed it. r²SCAN at 500 eV (PAW, Γ point, dipole correction) then relaxed it for up to 12 steps, towards 0.12 eV/Å. Atoms tagged 0 stayed where the potentials put them, and those tagged 2 moved as one body. The undoped stacks' and crystalline oxides' values were calculated beforehand in the DFT code, with the same PAW files. A threshold shift is the vacuum step of a blank, which is the same stack with a layer of HfO₂, less this stack's.", "check_against_measurements": "This method missed its check: for six elements, differences between mean shifts were 0.32 V off, where 0.25 was allowed and predicting no change gives 0.44. That supports a large change's direction, and not its size. The other quantities are unchecked. No measured shift was compared for B. No measured shift was compared for Li.", "limits": "There is no silicon channel, gate metal or fixed charge, and the layer was put at the interface by hand. The potentials have no explicit long-range electrostatics. PET-MAD's energies favour large dipoles more than r²SCAN's do, so it probably exaggerates differences between layers. The slab's free faces can set its gap. The melt's height is fixed by an assumed volume for each oxide, which the added thickness mostly repeats.", "note": "This is one small glass. Its step scatters from glass to glass by 0.6 to 1.2 V, depending on the layer, so only the mean of many is a prediction. A state's shares are as the DFT code divides it among the atoms, and another division would give other shares.", "zero_of_the_shifts": "The blank only adds HfO₂ to HfO₂, which should shift nothing, yet its vacuum step lies 0.26 ± 0.05 V from that of the stack with no layer, for an unknown cause. So the zero of these shifts is unsure by about that much, and those from the blank were mostly more negative than the measured ones.", "threshold_shift_of_all_cells_V": {"mean": -0.619, "standard_error": 0.096, "cells": 128, "mean_from_the_stack_with_no_layer": -0.355}, "r2SCAN": {"vacuum_step_hafnia_less_silica_eV": 0.079, "slab_gap_eV": 3.823, "highest_filled_state_shares": {"O": 0.95, "Si": 0.0, "Hf": 0.05, "B": 0.0, "Li": 0.0}, "lowest_empty_state_shares": {"O": 0.66, "Si": 0.27, "Hf": 0.0, "B": 0.01, "Li": 0.05}, "threshold_shift_V": -2.023, "largest_force_left_eV_per_angstrom": 0.074, "dopants": {"B": {"effective_coordination_number": 2.93, "oxygen_bond_angstrom": 1.367, "share_of_its_oxygens_on_Si": 0.38, "share_of_its_oxygens_on_Hf": 0.56}, "Li": {"effective_coordination_number": 3.53, "oxygen_bond_angstrom": 1.967, "share_of_its_oxygens_on_Si": 0.57, "share_of_its_oxygens_on_Hf": 0.43}}, "Si_O_Si_bridges": 44, "oxygens_on_one_Si": 8, "O_O_bonds": 0}, "structure_from_the_learned_potentials": {"cell_angstrom": [10.5, 10.5, 29.0], "elements": "O O O O O Si Si O Si Si Si Si O O O O O O Si O O O Si O Si Si O Si Si O O O O O O Si O O O O Si O O O O Si Si Si O O O Si Si Si O O O O O O O Si O O O Si O O Si Si O O Hf Hf O Hf Hf O Hf O O O O O Hf O O O O Hf O O Hf Hf Hf Hf Hf O Hf O O Hf Hf O O O O O O O O Hf O O Hf O Hf O O O O O Hf O O Hf O O O O O Hf O O O O Hf O Hf O O O Hf O B B Li O O O Li B O O B O O O O B O B", "tags": "111000101010110100111100010011000101110011101011010100111101110001110000212121122211121111122121111122212111222222222221211111122122211121121222111111111111111111", "positions_angstrom": [[7.568, 0.773, 10.045], [1.02, 8.018, 9.59], [10.21, 8.474, 12.914], [3.056, 2.138, 5.609], [9.836, 2.84, 7.901], [6.588, 8.017, 8.858], [9.162, 7.962, 11.778], [6.633, 6.939, 7.654], [2.611, 8.276, 9.541], [5.746, 5.693, 7.166], [5.28, 4.385, 13.466], [9.728, 3.36, 6.347], [9.093, 9.301, 10.833], [3.685, 0.443, 13.475], [7.892, 8.933, 8.704], [3.168, 1.57, 11.2], [4.562, 0.267, 6.776], [6.863, 2.815, 7.842], [6.306, 6.722, 11.773], [1.338, 2.94, 12.152], [5.796, 2.783, 10.164], [6.425, 7.132, 10.204], [1.737, 2.535, 6.442], [1.404, 1.349, 7.518], [3.181, 6.99, 7.022], [0.73, 6.533, 10.171], [0.522, 5.616, 8.851], [4.098, 9.515, 7.643], [0.358, 9.935, 13.206], [1.678, 9.766, 14.134], [2.936, 9.624, 8.794], [5.341, 8.984, 8.532], [10.031, 4.957, 6.472], [0.914, 0.242, 11.914], [1.696, 6.51, 6.62], [1.537, 1.576, 11.28], [3.051, 8.534, 11.083], [2.547, 7.195, 13.529], [3.284, 7.019, 8.656], [5.412, 4.876, 8.527], [4.309, 1.442, 12.376], [0.708, 1.791, 9.932], [6.178, 5.152, 12.288], [1.871, 3.975, 7.211], [8.402, 4.72, 15.843], [6.883, 3.196, 6.247], [2.444, 5.756, 14.34], [0.591, 3.505, 13.514], [3.531, 8.483, 6.52], [1.203, 5.006, 13.548], [0.426, 2.668, 5.486], [3.176, 7.256, 12.048], [5.512, 3.273, 8.642], [0.095, 1.511, 8.474], [9.885, 6.658, 11.063], [7.7, 7.425, 12.335], [2.136, 6.167, 11.115], [2.296, 5.688, 15.887], [6.562, 4.777, 6.117], [5.648, 0.773, 11.782], [9.753, 0.366, 13.915], [8.559, 10.121, 9.525], [9.449, 0.382, 8.376], [4.343, 6.039, 6.442], [8.344, 2.953, 5.639], [6.72, 1.723, 11.009], [3.78, 5.017, 13.649], [4.795, 7.18, 12.205], [0.892, 5.282, 7.312], [4.426, 1.811, 6.4], [4.299, 2.592, 7.823], [5.72, 2.302, 5.552], [7.329, 1.778, 23.083], [0.301, 2.738, 19.466], [2.076, 0.635, 23.503], [0.116, 7.842, 19.227], [3.829, 1.785, 23.083], [5.627, 9.426, 19.901], [9.049, 10.436, 17.931], [2.073, 5.888, 23.511], [0.326, 3.038, 21.504], [9.076, 8.328, 23.452], [5.534, 6.902, 19.728], [10.234, 8.845, 17.624], [3.804, 2.873, 19.386], [5.581, 0.634, 23.506], [3.881, 4.198, 17.887], [4.817, 2.88, 12.981], [2.179, 1.58, 19.931], [7.347, 2.64, 19.315], [9.154, 1.566, 19.412], [0.324, 5.563, 21.696], [3.824, 7.038, 23.081], [5.738, 0.029, 18.142], [9.077, 9.696, 21.974], [1.313, 1.875, 16.553], [7.302, 7.963, 19.421], [5.483, 4.16, 19.913], [8.77, 5.368, 17.874], [0.189, 6.082, 17.847], [9.074, 5.886, 23.514], [0.326, 1.781, 23.084], [5.578, 9.699, 21.978], [5.448, 1.643, 19.384], [5.576, 5.89, 23.51], [1.992, 9.663, 19.762], [7.298, 9.279, 17.919], [2.054, 4.212, 19.799], [7.329, 0.313, 21.686], [5.576, 3.076, 23.458], [9.077, 3.073, 23.466], [2.076, 9.702, 21.974], [2.073, 8.329, 23.446], [0.325, 8.289, 21.494], [7.327, 7.035, 23.083], [0.325, 0.316, 21.688], [9.076, 4.445, 21.991], [7.336, 3.036, 21.505], [5.572, 8.331, 23.452], [2.825, 0.538, 15.658], [3.827, 8.29, 21.494], [7.106, 4.055, 17.973], [2.176, 5.504, 17.96], [2.033, 7.078, 19.34], [0.785, 0.759, 18.356], [5.51, 5.458, 18.31], [0.844, 3.444, 17.622], [7.331, 8.285, 21.496], [3.825, 5.562, 21.698], [3.928, 6.677, 17.809], [3.83, 0.316, 21.69], [5.576, 4.45, 21.988], [2.078, 3.076, 23.458], [6.157, 4.545, 14.834], [9.173, 4.091, 19.595], [5.16, 0.916, 16.272], [0.324, 7.037, 23.08], [8.933, 6.754, 19.54], [3.842, 8.133, 19.265], [9.075, 0.63, 23.504], [9.054, 9.373, 19.84], [7.328, 5.562, 21.697], [2.073, 4.449, 21.987], [3.828, 3.038, 21.501], [3.868, 1.049, 16.486], [2.752, 0.051, 14.371], [6.964, 1.313, 15.79], [7.382, 1.32, 17.754], [7.692, 2.852, 14.426], [1.147, 2.678, 14.747], [2.458, 4.45, 11.945], [8.321, 2.881, 13.199], [7.726, 2.445, 12.048], [10.097, 0.924, 16.217], [9.292, 0.341, 15.231], [8.179, 10.331, 15.69], [9.542, 3.481, 13.122], [7.166, 6.583, 17.761], [3.238, 1.756, 17.486], [1.724, 0.424, 19.329], [4.064, 9.48, 17.857], [7.486, 4.117, 15.113]]}, "structure_after_r2SCAN": {"cell_angstrom": [10.5, 10.5, 29.0], "elements": "O O O O O Si Si O Si Si Si Si O O O O O O Si O O O Si O Si Si O Si Si O O O O O O Si O O O O Si O O O O Si Si Si O O O Si Si Si O O O O O O O Si O O O Si O O Si Si O O Hf Hf O Hf Hf O Hf O O O O O Hf O O O O Hf O O Hf Hf Hf Hf Hf O Hf O O Hf Hf O O O O O O O O Hf O O Hf O Hf O O O O O Hf O O Hf O O O O O Hf O O O O Hf O Hf O O O Hf O B B Li O O O Li B O O B O O O O B O B", "tags": "111000101010110100111100010011000101110011101011010100111101110001110000212121122211121111122121111122212111222222222221211111122122211121121222111111111111111111", "positions_angstrom": [[7.464, 0.748, 10.035], [0.987, 8.036, 9.529], [10.082, 8.48, 12.94], [3.056, 2.138, 5.609], [9.836, 2.84, 7.901], [6.588, 8.017, 8.858], [9.069, 7.974, 11.782], [6.633, 6.939, 7.654], [2.582, 8.279, 9.531], [5.746, 5.693, 7.166], [5.054, 4.444, 13.462], [9.728, 3.36, 6.347], [9.019, 9.325, 10.848], [3.56, 0.436, 13.536], [7.892, 8.933, 8.704], [2.99, 1.639, 11.325], [4.562, 0.267, 6.776], [6.863, 2.815, 7.842], [6.207, 6.731, 11.772], [1.06, 3.028, 12.135], [5.729, 2.773, 10.156], [6.362, 7.139, 10.199], [1.737, 2.535, 6.442], [1.404, 1.349, 7.518], [3.181, 6.99, 7.022], [0.675, 6.573, 10.154], [0.522, 5.616, 8.851], [4.098, 9.515, 7.643], [0.162, 9.964, 13.267], [1.521, 9.785, 14.123], [2.936, 9.624, 8.794], [5.341, 8.984, 8.532], [10.031, 4.957, 6.472], [0.69, 0.323, 11.985], [1.696, 6.51, 6.62], [1.36, 1.631, 11.359], [2.977, 8.577, 11.073], [2.432, 7.289, 13.512], [3.284, 7.019, 8.656], [5.412, 4.876, 8.527], [4.172, 1.456, 12.446], [0.672, 1.79, 9.929], [6.005, 5.163, 12.28], [1.871, 3.975, 7.211], [8.097, 4.862, 15.848], [6.883, 3.196, 6.247], [2.204, 5.848, 14.286], [0.287, 3.691, 13.442], [3.531, 8.483, 6.52], [0.976, 5.158, 13.424], [0.426, 2.668, 5.486], [3.093, 7.307, 12.052], [5.512, 3.273, 8.642], [0.095, 1.511, 8.474], [9.808, 6.715, 11.005], [7.612, 7.411, 12.324], [2.068, 6.222, 11.099], [1.961, 5.761, 15.814], [6.562, 4.777, 6.117], [5.489, 0.791, 11.785], [9.523, 0.35, 13.953], [8.521, 10.143, 9.526], [9.449, 0.382, 8.376], [4.343, 6.039, 6.442], [8.344, 2.953, 5.639], [6.606, 1.689, 11.017], [3.526, 5.045, 13.57], [4.712, 7.232, 12.203], [0.892, 5.282, 7.312], [4.426, 1.811, 6.4], [4.299, 2.592, 7.823], [5.72, 2.302, 5.552], [6.839, 1.95, 23.035], [-0.175, 2.921, 19.43], [1.586, 0.807, 23.454], [-0.334, 8.04, 19.18], [3.338, 1.957, 23.035], [5.144, 9.596, 19.845], [8.571, 10.611, 17.925], [1.583, 6.06, 23.462], [-0.164, 3.21, 21.456], [8.586, 8.5, 23.404], [5.059, 7.076, 19.675], [9.79, 9.052, 17.572], [3.326, 3.053, 19.348], [5.091, 0.806, 23.458], [3.418, 4.374, 17.843], [4.674, 2.905, 13.023], [1.699, 1.748, 19.899], [6.863, 2.825, 19.271], [8.675, 1.755, 19.376], [-0.167, 5.736, 21.648], [3.334, 7.21, 23.032], [5.258, 0.212, 18.113], [8.586, 9.868, 21.926], [0.831, 2.056, 16.522], [6.824, 8.133, 19.37], [5.007, 4.333, 19.858], [8.33, 5.554, 17.874], [-0.255, 6.28, 17.797], [8.584, 6.058, 23.465], [-0.165, 1.953, 23.035], [5.087, 9.871, 21.929], [4.973, 1.828, 19.337], [5.086, 6.062, 23.462], [1.481, 9.835, 19.705], [6.82, 9.459, 17.87], [1.574, 4.391, 19.736], [6.838, 0.485, 21.637], [5.085, 3.249, 23.409], [8.587, 3.245, 23.418], [1.585, 9.874, 21.926], [1.583, 8.502, 23.398], [-0.165, 8.462, 21.445], [6.836, 7.207, 23.034], [-0.165, 0.488, 21.64], [8.586, 4.617, 21.943], [6.845, 3.208, 21.456], [5.082, 8.503, 23.404], [2.419, 0.825, 15.564], [3.337, 8.462, 21.446], [6.651, 4.236, 17.926], [1.72, 5.683, 17.923], [1.574, 7.251, 19.301], [0.307, 0.953, 18.312], [5.045, 5.634, 18.262], [0.368, 3.624, 17.572], [6.841, 8.457, 21.448], [3.335, 5.735, 21.649], [3.461, 6.864, 17.754], [3.339, 0.488, 21.642], [5.086, 4.623, 21.94], [1.588, 3.248, 23.41], [5.852, 4.693, 14.856], [8.699, 4.276, 19.568], [4.712, 1.15, 16.262], [-0.166, 7.209, 23.032], [8.478, 6.947, 19.493], [3.371, 8.313, 19.213], [8.585, 0.802, 23.456], [8.58, 9.554, 19.785], [6.838, 5.734, 21.648], [1.583, 4.621, 21.938], [3.338, 3.21, 21.453], [3.419, 1.291, 16.462], [2.527, 0.151, 14.373], [6.544, 1.44, 15.781], [6.916, 1.493, 17.709], [7.4, 3.059, 14.338], [0.716, 2.866, 14.716], [2.306, 4.483, 11.96], [8.081, 3.05, 13.152], [7.613, 2.408, 12.039], [9.602, 1.126, 16.196], [8.894, 0.443, 15.201], [7.727, 10.484, 15.559], [9.24, 3.768, 13.04], [6.709, 6.756, 17.721], [2.759, 1.94, 17.473], [1.236, 0.605, 19.285], [3.579, 9.673, 17.801], [7.192, 4.28, 15.1]]}, "run_times": ["melt and quench of 2 cells with the learned potential PET-MAD, 64 runs (162 atoms): 2,270 to 5,914 s each on 4 vCPUs (AMD EPYC, Intel Xeon).", "r²SCAN relaxation, 128 runs (162 atoms): 100 to 643 s each on 16 vCPUs (AMD EPYC, Intel Xeon).", "HSE06 single point, 4 runs (162 atoms): 391 to 588 s each on 16 vCPUs (AMD EPYC)."]}